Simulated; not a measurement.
{"formula": "MgO", "space_group": "Fm-3m", "property": "relaxed structure and ground state", "method": {"name": "PBE", "program": "dft", "in_general": "The crystal is relaxed with density functional theory in a plane-wave PAW code, using PBE, a GGA functional, with spin. DFT starts from a learned potential's guess (PET-MAD or PET-OMat) where that lies near the starting structure, and from the starting structure too where the guess goes far. A few collinear magnetic orders are tried wherever a moment survives, and the relaxation keeps the starting symmetry unless such an order lowers it. All this is at 0 K, for perfectly ordered crystals, without zero-point energy, spin–orbit coupling, a Hubbard U or long-range dispersion forces."}, "values": {"volume_Å3_per_atom": 9.62, "density_g_per_cm3": 3.48, "formation_energy_eV_per_atom": -2.683, "band_gap_eV": 4.46, "least_direct_gap_eV": 4.46, "magnetic_order": "none"}, "structure": {"cell": {"a": 4.254}, "sites": [["Mg", "4a", 0, 0, 0], ["O", "4b", 0.5, 0.5, 0.5]], "relaxed_in": "PBE", "starting_structure": "a measured one from the Crystallography Open Database", "before_relaxation": {"space_group": "Fm-3m", "cell": {"a": 4.212}, "sites": [["Mg", "4a", 0, 0, 0], ["O", "4b", 0.5, 0.5, 0.5]]}}, "measured": ["Measured at 298 K: a = 4.212 Å (Fiquet et al., Physics and Chemistry of Minerals, 1999; COD 9006768). The relaxed volume is 3.0% larger."], "notes_on_the_results": {"notes": ["Relaxed MgO: space group Fm-3m, 2 atoms in the primitive cell, 9.62 Å³ per atom, 3.48 g/cm³", "Neighbours: Mg has 6 O at 2.13 Å [MgO₆ octahedron]. O has 6 Mg at 2.13 Å. The shortest Mg–Mg distance is 3.01 Å.", "Formation energy: −2.683 eV per atom, from hcp Mg (space group P6_3/mmc) and O₂ molecules.", "Magnetism: no moments survive from a start with parallel spins.", "Band gap (PBE): 4.46 eV, direct, at Γ."]}, "run_times": {"this_calculation": ["PBE single point, 2 runs (2 atoms): 4 s (12×12×12 k-mesh) and 5 s (8×8×8 k-mesh, spin-polarised) on 4 vCPUs (Intel Xeon).", "PBE relaxation (2 atoms, 8×8×8 k-mesh, 5 steps): 2 s on 4 vCPUs (Intel Xeon).", "PBE single point with band energies, 2 runs (2 atoms, 432 k-points): 2 s (bands at 108 k-points) and 2 s (bands at 2 k-points) on 4 vCPUs (Intel Xeon).", "Together these used 60 vCPU-seconds."]}}